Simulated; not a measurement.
{"formula": "Hf3Fe4Al", "space_group": "P4/mmm", "property": "electric field gradients and quadrupole couplings", "method": {"name": "r²SCAN", "program": "dft", "known_error": "In our tests on 74 crystals, none a known magnet or with a U, 83 quadrupole couplings lay typically 10% from the measured ones, but small ones can be far off, and in four salts with nearly degenerate d orbitals Fe's Mössbauer splittings were mostly 1.6 to 3 times too large."}, "notes": ["The gradients are for atoms at rest. Vzz is the tensor's principal value of largest size. A coupling is the size of eQVzz/h, for the isotope's tabulated quadrupole moment Q (Stone, IAEA, INDC(NDS)-0833, 2021). A site's number counts its element's sites in the structure's order.", "Spin–orbit coupling is left out, which can move the gradients at and beside Hf. In our tests it moved some heavy elements' by next to nothing, and Bi's in Bi₂Se₃ by over half.", "The gradients are those of the magnetic state, whose order, uneven filling of the orbitals or slight distortion can give a site a gradient or an asymmetry that the structure's symmetry forbids. Where it makes a site's atoms differ, the largest is given. An NQR line leaves out the hyperfine field of that order, which would split it.", "The remaining notes are on the crystal's structure and ground state.", "r²SCAN puts the magnetic metals Cr, Fe and Co too low in energy beside many of their compounds, so one that has been made can seem unstable, most of all where that element is among its competing phases.", "r²SCAN can give a metal moments that are too large, or that the real one lacks, and can choose the wrong order."], "structure": {"cell": {"a": 3.167, "c": 11.936}, "sites": [["Hf", "1a", 0, 0, 0], ["Hf", "2g", 0, 0, 0.2592], ["Fe", "2h", 0.5, 0.5, 0.1312], ["Fe", "2h", 0.5, 0.5, 0.3994], ["Al", "1b", 0, 0, 0.5]], "relaxed_in": "r²SCAN", "starting_structure": "a calculated one from the Alexandria database"}, "values": {"sites": {"Hf1": {"Vzz_1e21_V_per_m2": 3.14, "asymmetry": 0.0, "isotope": "177Hf", "quadrupole_coupling_size_MHz": 256, "highest_NQR_line_MHz": 54.9}, "Hf2": {"Vzz_1e21_V_per_m2": 3.46, "asymmetry": 0.0, "isotope": "177Hf", "quadrupole_coupling_size_MHz": 282, "highest_NQR_line_MHz": 60.4}, "Fe1": {"Vzz_1e21_V_per_m2": 0.13, "asymmetry": 0.0}, "Fe2": {"Vzz_1e21_V_per_m2": -0.54, "asymmetry": 0.0}, "Al": {"Vzz_1e21_V_per_m2": -0.3, "asymmetry": 0.0, "Vzz_axis": "along c", "isotope": "27Al", "quadrupole_coupling_size_MHz": 1.05, "highest_NQR_line_MHz": 0.316}}}, "ground_state": {"method": "r²SCAN", "program": "dft", "energy_above_hull_meV_per_atom": 168, "magnetic_order": "antiferromagnetic"}, "notes_on_the_results": {"notes": ["By Löwdin's projections, Al's p orbital along the axis of Vzz holds 0.90 electrons, and the two across it 0.83 each on average. These counts move charge from anions to cations, so they compare only between sites with like neighbours, and to about 0.03 electron. In our tests an imbalance of under 0.2 electron followed the gradient poorly.", "At Hf1, Hf2, Fe1 and Fe2, a coarser mesh of k-points may change the gradient by up to a quarter, or by 0.04 × 10²¹ V/m² where it is small."]}, "run_times": {"this_property": ["r²SCAN single point with electric field gradients, 2 runs (16 atoms, spin-polarised): 28 s (484 k-points) and 51 s (784 k-points) on 16 vCPUs (AMD EPYC).", "r²SCAN single point (16 atoms, 484 k-points, spin-polarised): 38 s on 16 vCPUs (AMD EPYC).", "Together these used 31 vCPU-minutes."]}}